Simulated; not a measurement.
{"material": "Fm-3m TbAs(100) on Fddd TiSi₂(010)", "family": "joints between two conductors", "design": {"substrate": "TiSi2", "film": "TbAs", "fit": 1}, "method": "One abrupt interface between two stoichiometric slabs in vacuum, at 0 K, with the film strained to the substrate. Indices are on the axes of each space group's standard setting. Each crystal was relaxed beforehand in r²SCAN+rVV10 in VASP. The learned potential PET-MAD ranked its faces and endings, and with D3 chose the arrangement, and but for magnetic metals and some other magnets set the film's thinning and inner displacements and each slab's far face, which DFT holds as they are. r²SCAN+rVV10 in our DFT code (PAW, 480 eV, dipole correction) relaxed up to 6 Å on each side of the interface, and the same atoms of each slab alone, for up to three pairs of endings. The values are those of the pair with the highest work of separation less the cost of its two cuts, which is the potential's less what the bare slabs gain in DFT.", "check_against_measurements": {"summary": "The works were compared with published values for 30 pairs. The 6 pairs of solid elements, whose values rest on estimated surface energies, were 0.27 J/m² off (root mean square), but the 24 of a metal on a carbide, nitride or boride, mostly measured as liquid drops and then raised by 28% (the median by which the solid metals' calculated surface energies exceed their liquids' measured surface tensions), were 1.3 J/m² too high on average, and their differences hardly beat predicting none (1.15 against 1.26 J/m²). The work functions of 41 faces, nearly all of elements, were 0.31 eV off, and 0.11 eV too low on average. Works between other compounds, and the distance, are unchecked. About a fifth of the library was added after this comparison: most of its magnets, ordered alloys and semimetals, every crystal of over 24 atoms, and those with Pr, Nd or a noble gas.", "properties": {"work of separation": {"bar": "missed, with an error in a change of 1.18 J/m², against a bar of 0.45 and 1.44 for predicting no change", "least_change_taken_as_resolved": "1.45 J/m²"}, "contact potential": {"bar": "missed, with an error in a change of 0.41 eV, against a bar of 0.30 and 0.82 for predicting no change", "least_change_taken_as_resolved": "0.45 eV"}}}, "known_limit": "Where our DFT code holds a lanthanide's 4f shell in the core, it uses pslibrary's PAW files with an added f projector. That projector was set by agreement with VASP, so a repeat in VASP isn't wholly independent.", "warnings": ["The 4f electrons of Tb are held in the core, as for a trivalent atom, by pslibrary's PAW files with an added f projector that was set by agreement with VASP.", "Nothing tests how far the two crystals would react in time, or whether this interface could be grown. Other faces, endings or oxygen contents can give very different values."], "caution": "Some of these results are doubtful; see the notes after them.", "substrate": {"formula": "TiSi2", "space_group": "Fddd", "lattice_lengths_A": [4.777, 8.226, 8.508], "face": "(010)", "cells_in_the_ending": 1, "outer_planes_before_relaxing": "Si, Ti at 0.7 Å, Si at 1.4 Å, Si at 2.1 Å", "on_the_relaxed_bare_face": "each element's outermost atom lies at a depth of 0.0 Å for Si and 0.6 Å for Ti", "bare_work_function_eV": 4.39}, "film": {"formula": "TbAs", "space_group": "Fm-3m", "lattice_lengths_A": [5.824, 5.824, 5.824], "face": "(100)", "cells_in_the_ending": 1, "outer_planes_before_relaxing": "TbAs, TbAs at 2.9 Å", "on_the_relaxed_bare_face": "each element's outermost atom lies at a depth of 0.0 Å for As and 0.1 Å for Tb", "note": "The lattice lengths are the unstrained crystal's, and the bare levels the strained film's.", "bare_work_function_eV": 3.98}, "fit": "6 cells of TbAs(100) on 5 of TiSi₂(010), with [01-1] along [30-1], in 101.6 Å² and 138 atoms; the film is strained by +1.7% and −1.8% in the plane and +0.3% along its normal", "values": {"work_of_separation_J_per_m2": 1.63, "shortest_distance_across_A": 2.39, "contact_potential_eV": -0.42}, "standard_errors": {}, "definitions": {"work_of_separation_J_per_m2": "The energy to part the interface into two relaxed slabs, with the film still strained.", "shortest_distance_across_A": "The shortest distance between an atom of the substrate and one of the film.", "contact_potential_eV": "The film's work function less the substrate's, on the bare faces that join."}, "search": ["the learned potential PET-MAD, with D3's dispersion, relaxed 32 placings, and has a work of separation of 1.67 J/m² for this one", "TiSi₂ ends, before relaxing and in one cell of its face, in Si, Ti at 0.7 Å, Si at 1.4 Å, Si at 2.1 Å", "TbAs ends, before relaxing and in one cell of its face, in TbAs, TbAs at 2.9 Å", "the potential has no spin, and was given Y in place of Tb"], "other_endings": [], "bonding": "shortest distance across 2.39 Å (As–Si, the film's atom first); contacts within 1.17 times their covalent radii and 0.7 Å of both atoms' shortest: As–Si 3.9 per nm² at 2.39–2.46 Å, As–Ti 3.9 per nm² at 2.64–2.78 Å, Tb–Si 7.9 per nm² at 2.93–3.10 Å, Tb–Ti 2.0 per nm² at 3.45–3.46 Å", "structure": {"cell_A": [[7.166, 4.254, 0.0], [-9.554, 8.508, 0.0], [0.0, 0.0, 35.84]], "symbols": "Si Ti Si Si Ti Si Si Ti Si Si Ti Si Si Ti Si Si Ti Si Si Ti Si Si Ti Si Si Ti Si Si Ti Si Si Ti Si Si Ti Si Si Ti Si Si Ti Si Si Ti Si Si Ti Si Si Ti Si Si Ti Si Si Ti Si Si Ti Si Si Ti Si Si Ti Si Si Ti Si Si Ti Si Si Ti Si Si Ti Si Si Ti Si Si Ti Si Si Ti Si Si Ti Si Tb As Tb As Tb As Tb As Tb As Tb As Tb As Tb As Tb As Tb As Tb As Tb As Tb As Tb As Tb As Tb As Tb As Tb As Tb As Tb As Tb As Tb As Tb As Tb As", "substrate_atoms": 90, "positions_from_the_learned_potential_A": [[-1.2, 10.62, 6.91], [-4.77, 8.51, 7.44], [-3.58, 10.64, 8.18], [-2.39, 8.51, 8.59], [-1.2, 10.64, 9.52], [-4.78, 8.51, 10.2], [-3.59, 10.63, 10.76], [-2.39, 8.51, 11.49], [-1.19, 10.64, 12.21], [-4.78, 8.51, 12.84], [-3.58, 10.63, 13.59], [-2.4, 8.5, 14.33], [-1.2, 10.62, 14.84], [-4.77, 8.51, 15.65], [-6.01, 6.36, 16.24], [-2.31, 8.48, 17.09], [-1.11, 10.7, 17.75], [-5.46, 7.97, 18.12], [1.18, 6.37, 6.91], [-2.38, 4.25, 7.44], [-1.19, 6.38, 8.18], [0.0, 4.25, 8.59], [1.19, 6.38, 9.52], [-2.39, 4.26, 10.2], [-1.2, 6.38, 10.76], [0.0, 4.26, 11.49], [1.19, 6.38, 12.21], [-2.39, 4.25, 12.84], [-1.2, 6.38, 13.56], [0.0, 4.26, 14.33], [1.2, 6.37, 14.83], [-2.38, 4.28, 15.56], [3.61, 6.4, 16.23], [-0.08, 4.28, 17.09], [1.24, 6.42, 17.55], [-2.87, 3.93, 18.07], [-3.59, 6.37, 6.91], [0.01, 8.51, 7.44], [-5.97, 6.38, 8.18], [-4.78, 4.25, 8.59], [-3.59, 6.38, 9.52], [-0.0, 8.51, 10.2], [-5.98, 6.38, 10.76], [-4.78, 4.26, 11.49], [-3.58, 6.38, 12.21], [0.0, 8.51, 12.84], [-5.97, 6.39, 13.53], [-4.78, 4.25, 14.2], [-3.6, 6.39, 14.83], [-0.01, 8.49, 15.54], [-1.19, 6.38, 16.35], [2.36, 8.52, 16.66], [-3.61, 6.34, 17.54], [0.33, 8.77, 18.07], [-5.98, 10.62, 6.91], [-9.55, 8.51, 7.44], [1.19, 2.13, 8.18], [-7.16, 8.51, 8.59], [3.58, 2.13, 9.52], [-0.0, 0.0, 10.2], [1.19, 2.13, 10.76], [-7.17, 8.51, 11.49], [-5.97, 10.64, 12.21], [7.17, 4.25, 12.84], [1.19, 2.14, 13.59], [-7.14, 8.51, 14.25], [3.58, 2.13, 14.9], [-0.0, 0.0, 15.45], [-3.51, 10.6, 16.53], [-7.28, 8.6, 16.74], [-5.97, 10.63, 17.66], [7.15, 4.25, 17.91], [-1.2, 2.12, 6.91], [2.39, 4.25, 7.44], [3.58, 6.38, 8.18], [4.78, 4.25, 8.59], [-1.2, 2.13, 9.52], [2.39, 4.26, 10.2], [3.58, 6.38, 10.76], [4.78, 4.26, 11.49], [-1.19, 2.13, 12.21], [2.39, 4.25, 12.84], [3.58, 6.38, 13.53], [4.75, 4.26, 14.24], [-1.2, 2.15, 14.85], [2.37, 4.25, 15.64], [1.12, 2.17, 16.51], [4.87, 4.18, 16.73], [-1.28, 2.08, 17.74], [3.05, 4.76, 18.12], [-1.41, 10.99, 28.79], [-2.2, 8.15, 28.93], [-2.2, 8.15, 26.0], [-1.41, 10.98, 25.97], [-1.41, 10.98, 23.12], [-5.77, 6.03, 23.13], [-2.2, 8.22, 20.18], [-1.4, 10.9, 20.35], [-4.99, 8.86, 28.79], [-5.79, 6.02, 28.93], [-5.79, 6.02, 26.0], [-4.99, 8.86, 25.97], [-5.0, 8.88, 23.08], [-2.21, 8.14, 23.07], [-5.81, 6.07, 20.3], [-4.99, 9.15, 20.14], [-1.01, 1.77, 28.79], [5.36, 3.19, 28.93], [5.36, 3.19, 26.0], [-1.01, 1.77, 25.97], [-1.01, 1.78, 23.11], [-7.78, 9.56, 23.08], [5.46, 3.37, 20.19], [-1.02, 1.86, 20.35], [2.57, 3.9, 28.79], [1.78, 1.06, 28.93], [1.78, 1.06, 26.0], [2.57, 3.89, 25.97], [2.58, 3.87, 23.08], [5.36, 3.2, 23.09], [-7.88, 9.39, 20.18], [2.56, 3.61, 20.15], [-3.0, 5.32, 28.79], [3.37, 6.73, 28.93], [3.37, 6.73, 26.0], [-3.0, 5.31, 25.97], [-3.0, 5.33, 23.05], [-0.2, 4.62, 23.06], [3.39, 6.66, 20.32], [-3.03, 5.44, 20.04], [0.58, 7.44, 28.79], [-0.21, 4.61, 28.93], [-0.21, 4.6, 26.0], [0.58, 7.44, 25.97], [0.58, 7.43, 23.06], [3.35, 6.73, 23.13], [-0.23, 4.54, 20.17], [0.6, 7.31, 20.05]], "relaxed_positions_A": [[-1.2, 10.62, 6.91], [-4.77, 8.51, 7.44], [-3.58, 10.64, 8.18], [-2.39, 8.51, 8.59], [-1.2, 10.64, 9.52], [-4.78, 8.51, 10.2], [-3.59, 10.63, 10.76], [-2.39, 8.51, 11.49], [-1.19, 10.64, 12.21], [-4.78, 8.51, 12.84], [-3.59, 10.64, 13.62], [-2.4, 8.51, 14.32], [-1.2, 10.61, 14.9], [-4.76, 8.52, 15.7], [-5.98, 6.36, 16.29], [-2.32, 8.48, 17.18], [-1.1, 10.69, 17.79], [-5.39, 7.99, 18.19], [1.18, 6.37, 6.91], [-2.38, 4.25, 7.44], [-1.19, 6.38, 8.18], [0.0, 4.25, 8.59], [1.19, 6.38, 9.52], [-2.39, 4.26, 10.2], [-1.2, 6.38, 10.76], [0.0, 4.26, 11.49], [1.19, 6.38, 12.21], [-2.39, 4.25, 12.84], [-1.2, 6.38, 13.59], [0.0, 4.26, 14.33], [1.2, 6.36, 14.87], [-2.39, 4.28, 15.6], [3.59, 6.41, 16.29], [-0.08, 4.28, 17.18], [1.21, 6.42, 17.58], [-2.67, 4.05, 18.14], [-3.59, 6.37, 6.91], [0.01, 8.51, 7.44], [-5.97, 6.38, 8.18], [-4.78, 4.25, 8.59], [-3.59, 6.38, 9.52], [-0.0, 8.51, 10.2], [-5.98, 6.38, 10.76], [-4.78, 4.26, 11.49], [-3.58, 6.38, 12.21], [0.0, 8.51, 12.84], [-5.97, 6.38, 13.56], [-4.78, 4.25, 14.24], [-3.59, 6.4, 14.87], [-0.0, 8.48, 15.59], [-1.19, 6.38, 16.34], [2.38, 8.51, 16.8], [-3.6, 6.34, 17.58], [0.21, 8.68, 18.15], [-5.98, 10.62, 6.91], [-9.55, 8.51, 7.44], [1.19, 2.13, 8.18], [-7.16, 8.51, 8.59], [3.58, 2.13, 9.52], [-0.0, 0.0, 10.2], [1.19, 2.13, 10.76], [-7.17, 8.51, 11.49], [-5.97, 10.64, 12.21], [7.17, 4.25, 12.84], [1.19, 2.13, 13.62], [-7.14, 8.5, 14.26], [3.58, 2.13, 14.93], [-0.0, 0.0, 15.48], [-3.49, 10.62, 16.59], [-7.26, 8.58, 16.81], [-5.97, 10.63, 17.65], [7.16, 4.25, 17.97], [-1.2, 2.12, 6.91], [2.39, 4.25, 7.44], [3.58, 6.38, 8.18], [4.78, 4.25, 8.59], [-1.2, 2.13, 9.52], [2.39, 4.26, 10.2], [3.58, 6.38, 10.76], [4.78, 4.26, 11.49], [-1.19, 2.13, 12.21], [2.39, 4.25, 12.84], [3.58, 6.38, 13.56], [4.75, 4.26, 14.26], [-1.19, 2.15, 14.9], [2.37, 4.24, 15.71], [1.1, 2.15, 16.58], [4.87, 4.18, 16.81], [-1.3, 2.07, 17.79], [2.99, 4.76, 18.19], [-1.41, 10.99, 28.88], [-2.2, 8.15, 29.02], [-2.2, 8.15, 26.09], [-1.41, 10.99, 26.06], [-1.4, 10.98, 23.2], [-5.77, 6.02, 23.19], [-2.21, 8.23, 20.27], [-1.38, 10.93, 20.4], [-4.99, 8.86, 28.88], [-5.78, 6.03, 29.02], [-5.78, 6.02, 26.09], [-4.99, 8.86, 26.06], [-5.0, 8.86, 23.18], [-2.21, 8.14, 23.15], [-5.8, 6.04, 20.34], [-4.99, 9.11, 20.27], [-1.01, 1.77, 28.88], [5.36, 3.19, 29.02], [5.36, 3.19, 26.09], [-1.01, 1.77, 26.06], [-1.01, 1.78, 23.21], [-7.78, 9.56, 23.17], [5.46, 3.33, 20.29], [-1.03, 1.83, 20.4], [2.57, 3.9, 28.88], [1.78, 1.06, 29.02], [1.78, 1.06, 26.09], [2.58, 3.9, 26.06], [2.58, 3.9, 23.18], [5.37, 3.2, 23.17], [-7.87, 9.43, 20.29], [2.58, 3.66, 20.27], [-3.0, 5.32, 28.88], [3.37, 6.74, 29.02], [3.37, 6.73, 26.09], [-3.0, 5.32, 26.06], [-2.99, 5.32, 23.16], [-0.2, 4.62, 23.15], [3.39, 6.7, 20.35], [-3.0, 5.44, 20.14], [0.58, 7.44, 28.88], [-0.21, 4.61, 29.02], [-0.21, 4.61, 26.09], [0.58, 7.44, 26.06], [0.58, 7.44, 23.17], [3.36, 6.74, 23.19], [-0.21, 4.53, 20.27], [0.6, 7.32, 20.14]], "largest_force_eV_per_A": 0.046}, "notes_on_the_results": {"warnings": ["TbAs has few states at its Fermi level, which its faces, strain or doping can therefore move, and it's calculated without spin–orbit coupling."]}, "run_times": ["structure search with the learned potential PET-MAD and D3 (138 atoms): 274 s on 16 vCPUs (AMD EPYC).", "r²SCAN+rVV10 relaxation of a slab in our DFT code, 3 runs (48 to 138 atoms): 30 to 248 s each on 16 vCPUs (AMD EPYC).", "r²SCAN+rVV10 single point of a slab in our DFT code (138 atoms): 384 s on 60 vCPUs (Intel Xeon).", "r²SCAN+rVV10 single point of a slab in our DFT code, 2 runs (48 to 90 atoms): 113 to 181 s each on 16 vCPUs (AMD EPYC)."]}